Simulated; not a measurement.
{"formula": "YCuIn", "space_group": "P6_3/mmc", "property": "orbital make-up of the electronic states", "method": {"name": "r²SCAN, with Löwdin's projections of the states", "program": "our DFT code", "known_error": "In our tests on 61 crystals, our DFT code and VASP agreed within 0.05 eV on a centre and 1 point on a share nine times in ten, but another choice of orbitals often changes a share by 10 to 60% of itself, and typically moves a centre by 0.1 eV, or by 0.3 for an early metal's d and 0.7 for a metal's p."}, "notes": ["Our DFT code projects the states on free atoms' orbitals, made orthogonal by Löwdin's method, and our own script averages over energy, so counts and shares are approximate.", "A shell's centre is the mean energy of the middle 80% of its filled states, over all its element's atoms, and its marks are the means around their 10% and 90% points. Its count includes its share of the bonds, so a formally empty shell has one too.", "Energies are from the Fermi level, and states are counted down to −12 eV, or −17 for Y 4d, In 5s and In 5p. A shell may have gaps between its marks, so its centre is a mean and needn't be a level. Weight in a distant band can pull a mark far out, and the centre too.", "Densities of states are of both spins, and are converged to about 5%, except beside narrow peaks and in dips. Those at the Fermi level are averaged over about 0.1 eV, so beside a steep edge they take in its tail.", "The rest of the states lies in shells that aren't named, such as most elements' outer s, or in no orbital, as between the atoms. Most metals' empty p shells aren't projected on, so their neighbours' counts and shares take in part of that weight.", "The d shell of Y is wide enough to take in part of the neighbours' states, so its weight in the filled states and at the Fermi level can be too high.", "These states are calculated without spin–orbit coupling, which would split In 5p."], "values": {"filled_shells": {"Y 4d": {"electrons_per_atom": 2.1, "centre_eV": -2.16, "lower_mark_eV": -5.7, "upper_mark_eV": -0.3}, "Cu 3d": {"electrons_per_atom": 9.7, "centre_eV": -3.02, "lower_mark_eV": -3.5, "upper_mark_eV": -2.5}, "In 5s": {"electrons_per_atom": 1.2, "centre_eV": -5.91, "lower_mark_eV": -7.3, "upper_mark_eV": -2.4}, "In 5p": {"electrons_per_atom": 2.7, "centre_eV": -2.04, "lower_mark_eV": -4.6, "upper_mark_eV": -0.4}}, "states_at_the_fermi_level_per_eV_per_atom": 0.49, "mean_states_per_eV_per_atom_in_ranges_from_the_fermi_level": {"−1.5 to 0 eV": 0.62, "−0.3 to 0 eV": 0.49, "0 to 0.3 eV": 0.6, "0 to 1.5 eV": 0.5}, "shares_at_the_fermi_level_percent": {"Y 4d": 50, "In 5p": 34, "Cu 3d": 9, "In 5s": 1, "the rest": 7}, "states_at_the_fermi_level_per_eV_per_atom_of_its_element": {"Y 4d": 0.73, "Cu 3d": 0.13, "In 5s": 0.011, "In 5p": 0.5}}, "structure": {"cell": {"a": 4.581, "c": 7.115}, "sites": [["Y", "2a", 0, 0, 0], ["Cu", "2c", "1/3", "2/3", 0.25], ["In", "2d", "1/3", "2/3", 0.75]], "relaxed_in": "r²SCAN", "starting_structure": "a calculated one from the Open Quantum Materials Database"}, "ground_state": {"method": "r²SCAN", "program": "our DFT code", "energy_above_hull_meV_per_atom": 56, "magnetic_order": "none"}, "notes_on_the_results": {"notes": ["Within 1.5 eV of the Fermi level the density of states, per eV and atom and averaged over about 0.1 eV, is highest (0.95) at +0.35 eV. It stays above half of that from −0.03 to +0.53 eV. Within 1.5 eV of the Fermi level it is lowest (0.34) at the upper end of that range.", "The remaining notes are on the crystal's structure and ground state.", "The crystal lies 56 meV per atom above another structure of this formula, one from the Materials Project in space group P-62m."]}, "run_times": {"this_property": ["Our DFT code, r²SCAN single point with density of states (6 atoms, 405 k-points, 2,601-point k-mesh for the density of states): 15 s on 4 vCPUs (AMD EPYC)."]}}